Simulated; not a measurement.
{"step": "acac* + HCOOH* → Hacac* + HCOO*", "abbreviations": {"Hacac": "acetylacetone (enol), C5H8O2", "acac": "acetylacetonate, C5H7O2"}, "face": "Rh(100)", "about": "Part of a network of reactions for the thermal atomic layer deposition of Rh on itself. The slab was cut from the crystal at rev-vdW-DF2's lattice (a = 3.811 Å), and is 7.6 Å thick, with its lowest 60% of atoms held. In rev-vdW-DF2 its surface energy is 14% above that of the lowest face that was tried, (111). In rev-vdW-DF2's tests of this slab with Cl, CO and an adatom, a finer k-mesh than the energies' moved an energy of adsorption by up to 0.01 eV (0.6%), a wider cell (where the site was the same) by 0.007 eV (0.4%), and more held layers by 0.02 eV (1.1%), where the percentages are of those energies' mean size.", "method": "Plane-wave PAW DFT in our DFT code. rev-vdW-DF2 made the structures and vibrations, from starts that learned potentials proposed, and r²SCAN+rVV10, optB88-vdW and RPBE are single points on those structures. optB88-vdW is close kin to rev-vdW-DF2, so their agreement shows little, and RPBE has no dispersion, so it binds large fragments too weakly. A star marks what is adsorbed. Each fragment is alone in its cell on a clean face, where a film that grows is crowded and rough. Energies are electronic, with no zero-point energy unless they say so. The slab is Rh125, with its lowest 75 atoms held, in a cell of 1.82 nm² by 25 Å, with a dipole correction. Its k-mesh is 2×2 shifted for structures and 3×3 shifted for energies, which are extrapolated from a Gaussian smearing of 0.2 eV. Each energy had a search for lower electronic states. rev-vdW-DF2's also tested for a magnet, and the other methods have spin only where it found one. Wavenumbers are with the slab held still, so by the reduced mass the stretch of a bond to one of its atoms is too low, by up to about half where that atom is much the lighter. Reactants and products are each at their lowest found, and apart, from runs that aren't among those timed here. Atoms count as bonded within 1.22 times the sum of their covalent radii plus 0.1 Å, and hollows of different stacking aren't told apart.", "search": "The learned potential PET-MAD began 18 scans and 40 guesses with the bonds half made, and refined the lowest, which it also tried at 24 other places. Another learned potential climbed from 32 copies of the lowest tops. DFT tried 3 of the lowest paths, and a lower one may exist. Moves between sites and conformers are taken to be faster than the step. One calculator jumped between all these structures, which is the likely cause of any warning on its trajectory's energy.", "known_errors": ["Against 15 barriers of small molecules on Ru, Rh, Ir and NiAl, derived from measurements (three are those of functionals that match molecular beams, one of them RPBE), the mean absolute error was 0.41 eV (46% of the mean size) in rev-vdW-DF2, 0.50 (55%) in r²SCAN+rVV10, 0.35 (39%) in optB88-vdW and 0.16 (18%) in RPBE. On average rev-vdW-DF2 put the 7 from the gas 0.56 eV (77%) too low, the 5 splittings on the surface 0.29 eV (31%) too low and the 3 recombinations 0.28 eV (22%) too high. In rev-vdW-DF2, 29 differences between them of over 0.2 eV (0.87 on average) were 58% off, and 86% had the right sign. So rev-vdW-DF2 missed our pass mark (0.2 eV and 25%, with differences under 50% off and 85% right in sign). RPBE met it. Trends between faces are barely tested. No measured case had a halogen, a precursor or a large ligand, or was on Mo or a silicide.", "A random 162 steps were searched again on PET-MAD alone, about three times as hard and from another seed. In rev-vdW-DF2 its top was over 0.1 eV lower (about 14% of a typical barrier) in 24, and that much higher in 11. Only 10 of the lower ones were converged saddles that lead to the products, and those were at most 0.5 eV lower.", "As a test of the program alone, VASP made r²SCAN+rVV10 single points on the same structures for 1099 steps of smaller fragments without spin. Its barriers differed from our DFT code's by a mean 0.004 eV (0.6% of their mean size), and by at most 0.03."], "outcome": "The top is a saddle that was converged on DFT's forces, with a negative curvature along its mode. DFT relaxations from its two sides gave the structures before and after it. Those could stop at 0.05 eV/Å, so either may be a shelf and no true minimum.", "top_above_the_reactants_eV": {"rev-vdW-DF2": -0.13, "r²SCAN+rVV10": -0.15, "optB88-vdW": -0.14, "RPBE": 0.02, "range": "0.17 eV, 155% of their mean size (0.02 eV without RPBE)"}, "reaction_energy_eV": {"rev-vdW-DF2": -0.71, "r²SCAN+rVV10": -0.8, "optB88-vdW": -0.71, "RPBE": -0.49, "range": "0.31 eV, 46% of their mean size (0.09 eV without RPBE)", "signs": "agree"}, "rates": {"about": "By transition-state theory, at kT/h over the highest in free energy of the top and the two sides, with no tunnelling, diffusion or count of equivalent paths. Where two fragments meet, a constant is per site, and is to be multiplied by both coverages. The adsorbate's atoms vibrate harmonically on a rigid slab, with imaginary modes and those under 50 cm⁻¹ raised to that, which understates the entropy of what is loosely bound.", "°C": [200, 300, 400], "forward": {"rev-vdW-DF2_zero_point_change_to_the_top_eV": -0.07, "rev-vdW-DF2_prefactor_over_the_top_at_300_°C_per_s": "8.6e+11", "log10_rate_constant_per_s": {"rev-vdW-DF2": [13.0, 13.1, 13.1], "r²SCAN+rVV10": [13.0, 13.1, 13.1], "optB88-vdW": [13.0, 13.1, 13.1], "RPBE": [12.5, 12.4, 12.3], "range": [0.5, 0.7, 0.8], "range_without_RPBE": [0.0, 0.0, 0.0]}}, "backward": {"rev-vdW-DF2_zero_point_change_to_the_top_eV": -0.1, "rev-vdW-DF2_prefactor_over_the_top_at_300_°C_per_s": "1.3e+13", "log10_rate_constant_per_s": {"rev-vdW-DF2": [6.8, 8.3, 9.3], "r²SCAN+rVV10": [5.9, 7.5, 8.6], "optB88-vdW": [6.9, 8.3, 9.3], "RPBE": [8.6, 9.5, 10.1], "range": [2.7, 2.0, 1.5], "range_without_RPBE": [1.0, 0.8, 0.7]}}}, "in_rev-vdW-DF2": {"apart": {"acac*": "C to 1 Rh (×2); O to 1 Rh (×2); C to 2 Rh", "HCOOH*": "O to 1 Rh", "Hacac*": "C to 1 Rh (×2); O to 1 Rh (×2); C to 2 Rh", "HCOO*": "O to 1 Rh (×2)"}, "along_the_path": {"before": {"eV_against_the_top_on_the_structures_mesh": -0.03, "parting_O18–H19_Å": 1.06, "forming_O14–H19_Å": 1.45, "bonded": "C to 1 Rh (×2); O to 1 Rh (×3); C to 2 Rh"}, "top": {"eV_against_the_top_on_the_structures_mesh": 0.0, "parting_O18–H19_Å": 1.21, "forming_O14–H19_Å": 1.22, "bonded": "C to 1 Rh (×2); O to 1 Rh (×3); C to 2 Rh"}, "after": {"eV_against_the_top_on_the_structures_mesh": -0.09, "parting_O18–H19_Å": 1.61, "forming_O14–H19_Å": 1.02, "bonded": "C to 1 Rh (×2); O to 1 Rh (×2); C to 2 Rh; O to 2 Rh"}}, "at_the_top": {"bonds_to_the_slab_Å": {"C5–Rh(s)": [2.18], "O6–Rh(s)": [2.01], "C7–Rh(s)": [2.35, 2.39], "C9–Rh(s)": [2.12], "O14–Rh(s)": [2.11], "O15–Rh(s)": [2.12]}, "own_bonds_Å": {"C1–C5": 1.51, "C5–O6": 1.33, "C5–C7": 1.47, "C7–C9": 1.46, "C9–C10": 1.51, "C9–O14": 1.37, "O15–C16": 1.26, "C16–O18": 1.27, "O14–H19": 1.22, "O18–H19": 1.21}, "bader_charge_e": -0.84, "bader_charges_e": {"C1": 0.02, "C5": 0.6, "O6": -0.99, "C7": -0.12, "C9": 0.5, "C10": 0.02, "O14": -1.06, "O15": -1.14, "C16": 1.59, "O18": -1.16}, "work_function_eV": {"clean": 5.37, "with_it": 4.84}, "d_band_centre_of_the_bonded_atoms_when_clean_eV": -1.69, "largest_move_of_a_slab_atom_Å": 0.09, "wavenumbers_cm-1": "522i 56 67 77 104 117 145 148 170 208 212 251 262 270 287 297 318 356 397 444 502 564 617 623 715 811 844 876 949 973 984 987 993 1103 1153 1237 1240 1286 1334 1340 1346 1356 1372 1400 1408 1413 1418 1438 1631 2895 2898 2943 2951 2952 3025 3027 3058", "structure_Å": "C1 0.00 0.00 2.95; H2 -0.04 -1.10 2.94; H3 -0.11 0.36 3.99; H4 0.99 0.33 2.58; C5 -1.09 0.61 2.10; O6 -1.03 1.93 1.99; C7 -2.37 -0.10 2.01; H8 -2.33 -1.12 2.40; C9 -3.70 0.49 2.09; C10 -4.73 -0.20 2.96; H11 -4.63 0.14 4.00; H12 -4.60 -1.29 2.92; H13 -5.76 0.04 2.62; O14 -3.80 1.86 2.07; O15 -7.29 2.60 2.01; C16 -6.78 2.84 3.13; H17 -7.48 3.09 3.95; O18 -5.55 2.81 3.45; H19 -4.73 2.33 2.69; Rh(s) -1.04 -0.21 0.09; Rh(s) -1.05 2.52 0.07; Rh(s) -3.79 -0.20 0.09; Rh(s) -3.78 2.53 0.07; Rh(s) -6.45 2.50 0.06"}}, "notes": ["Whatever has over nine atoms other than H is in a wider cell than the rest. Each energy is taken against its own cell's clean slab.", "In rev-vdW-DF2, r²SCAN+rVV10, optB88-vdW the top lies below the reactants or the products, so the barrier is only the rise to the higher of those."], "notes_on_the_results": {"doubts": ["The minimum just before the top, with the reactants side by side, lies 0.15 eV below them apart, so the barrier from there is that much higher."]}, "run_times": ["a search for a fragment's poses with the learned potential PET-MAD (139 atoms): 1,228 s on 16 vCPUs (AMD EPYC).", "a search for a step's saddles with the learned potential PET-MAD (144 atoms): 2,725 s on 16 vCPUs (AMD EPYC).", "rev-vdW-DF2 search for a saddle and its ends in our DFT code, with the learned potential PET-MAD choosing the steps, 2 runs (144 atoms): 384 to 2,248 s each on 16 vCPUs (Intel Xeon).", "rev-vdW-DF2 relaxation of a slab in our DFT code (125 atoms): 209 s on 16 vCPUs (Intel Xeon).", "a run of our DFT code that needed more memory, 2 runs (125 to 144 atoms): 523 to 912 s each on 16 vCPUs (Intel Xeon).", "rev-vdW-DF2 single point on a slab in our DFT code, with a search for lower electronic states, 2 runs (125 to 144 atoms): 561 to 1,073 s each on 32 vCPUs (AMD EPYC, Intel Xeon).", "r²SCAN+rVV10 single point on a slab in our DFT code, with a search for lower electronic states, 2 runs (125 to 144 atoms): 561 to 746 s each on 16 vCPUs (AMD EPYC, Intel Xeon).", "optB88-vdW single point on a slab in our DFT code, with a search for lower electronic states, 2 runs (125 to 144 atoms): 151 to 511 s each on 16 vCPUs (AMD EPYC, Intel Xeon).", "RPBE single point on a slab in our DFT code, with a search for lower electronic states, 2 runs (125 to 144 atoms): 148 to 285 s each on 16 vCPUs (AMD EPYC, Intel Xeon).", "rev-vdW-DF2 single point on a slab in our DFT code, with a search for lower electronic states (125 atoms): 210 s on 16 vCPUs (Intel Xeon).", "searches for saddles and their ends with a learned potential, and not DFT (144 atoms): 33 s on one shared H100.", "rev-vdW-DF2 force constants of an adsorbate by finite differences in our DFT code, 4 runs (144 atoms): 959 to 4,528 s each on 16 vCPUs (AMD EPYC, Intel Xeon)."]}